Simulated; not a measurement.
{"property": "XPS core-level shifts at a defect", "host": "diamond", "formula": "C", "space_group": "Fd-3m", "defect": "Al on a site of C next to N on a site of C", "symbol": "Al_C–N_C(0)", "charge": 0, "series": ["Core-level shifts of Al in diamond", "Core-level shifts of N in diamond", "Core-level shifts of the host's atoms around a guest on a site of C next to N on a site of C in diamond"], "method": "Every value is calculated by DFT, and not measured, in the plane-wave PAW program VASP 6.6.1. The cell has 216 sites, on a lattice from r²SCAN in our DFT code, with one mean-value k-point, a cutoff of 410 eV and the PAW files Al_GW, C and N. The start is the lowest state of this charge in an earlier search of many sites, shapes and spins, in r²SCAN and HSE06. Its relaxation is in the meta-GGA r²SCAN, as a closed shell. That state's bonds, charges and core levels are used to choose at most three atoms, within 5.5 Å of the defect. On that structure, r²SCAN, the screened hybrid HSE06 and the GGA PBEsol give each one's binding energy as the difference of two total energies (ΔSCF), without and with a whole core hole. Its electron leaves the cell, the valence electrons relax, and the atoms and the other core electrons are held. The hole has no spin, and there is no spin–orbit coupling. Such an energy holds a constant of the PAW file, so only its shift is given, from a reference in the same supercell. Our own code aligns each cell with the perfect one by its far atoms' core levels, and takes out the potential of a charged defect's images, as Kumagai and Oba's point charges (Phys. Rev. B 89, 195205) in the crystal's calculated static permittivity. The warm-ups start from neutral atoms' density, which in a charged cell draws a harmless warning from VASP's mixer (BRMIX).", "definitions": "A positive shift is to a higher binding energy. It's that between two peaks of one sample, with one Fermi level, in the limit of few defects. A defect that moves the Fermi level also moves all the peaks together, which isn't counted. A charged defect's own potential is counted, with no screening by free carriers or by a nearby defect of the other sign. The initial-state part is from the Kohn–Sham core level in the ground state, and the screening part is the rest, which is negative where the electrons screen the hole better than at the reference. The final state is the one that an SCF with a closed shell reached, and there are no satellites, widths or intensities. Few atoms lie beside a dilute defect, so a shift doesn't show that its peak could be seen. A small v is a vacancy.", "lab_check": "This method missed its lab check, whose mark was a mean miss of 25%. On 36 shifts of a host's atom with one or two known bonds changed, r²SCAN's mean miss was 0.63 eV, or 56% of the measured shifts' mean size (59% in HSE06 and 52% in PBEsol). Of the 34 that were measured at 0.3 eV or more, it gave 33 the right sign and 1 almost no shift, but it gave the smaller shift of Si–H in silicon the wrong sign. All are lines of O, C, Si, Ge or As, so no metal's line was checked, and none was measured at a lone defect in a bulk crystal. They are of the same bond at a surface, at an interface or in a film, where its strain, screening and charge differ. Our shift was too large in 13 of the 14 where our defect was charged (mostly O–H), and too small in 15 of the 22 where it was neutral. On 6 shifts between two forms of a guest, mostly in heavily doped or implanted samples, r²SCAN's mean miss was 2.55 eV (89%), with every sign right. Most of that miss is from two shifts in SiO₂ between forms of opposite charge, which it made about 2.5 times too large.", "known_error": "In our tests in r²SCAN, a cell about twice as large moved 35 shifts at 16 charged defects by a mean 0.02 eV (1.5% of their mean size) and at most 0.08, and 12 shifts at 6 neutral ones by a mean 0.04 eV (6%) and at most 0.15, at a deep defect in silicon. A cutoff of 600 eV with harder PAW files for the light elements moved 20 shifts by a mean 0.01 eV (0.7%). Like atoms' core levels in the perfect cells differ by up to 0.04 eV, and mostly by under 0.01, so a shift of under 0.1 eV means little. Searching 61 defects again, with three times the random moves, found a lower state at 7 of their 183 stable charges (4%).", "notes": ["With one k-point, atoms that should be alike beside a deep defect in silicon can differ in their places and shifts, and the most shifted of them is the one given. This host has shown the same error.", "In our tests on a few gas molecules, the frozen core of this PAW file for Al put two Al 2p shifts a mean 0.15 eV (12%) off all-electron ΔSCF's in PySCF."], "lines": [{"line": "Al 2p", "atom": "Al1", "which": "the defect's own Al", "neighbours_in_r²SCAN": "1 N at 1.76 Å and 3 C at 1.76 Å", "against": "the line of Al_C(-1) in the same crystal", "shift_eV": {"r²SCAN": 1.81, "HSE06": 1.85, "PBEsol": 1.77}, "agreement_between_methods": "The three methods agree on the sign. They span 0.08 eV, or 4% of their mean size.", "parts_in_r²SCAN_eV": {"initial_state": 1.7, "screening": 0.11}, "alignment_and_images_included_in_r²SCAN_eV": 0.64, "reference_sites_in_r²SCAN": [{"neighbours": "4 C at 1.77 Å"}]}, {"line": "N 1s", "atom": "N2", "which": "the defect's own N", "neighbours_in_r²SCAN": "3 C at 1.51 Å and 1 Al at 1.76 Å", "against": "the line of N_C(+1) in the same crystal", "shift_eV": {"r²SCAN": -2.3, "HSE06": -2.41, "PBEsol": -2.31}, "agreement_between_methods": "The three methods agree on the sign. They span 0.11 eV, or 5% of their mean size.", "parts_in_r²SCAN_eV": {"initial_state": -2.81, "screening": 0.51}, "alignment_and_images_included_in_r²SCAN_eV": -0.57, "reference_sites_in_r²SCAN": [{"neighbours": "4 C at 1.56 Å"}]}, {"line": "C 1s", "atom": "C7", "which": "the C whose bonds the defect changes most, or one of several such, which is on or near a site of its own, 1.8 Å from the nearest part of the defect", "neighbours_in_r²SCAN": "3 C at 1.50 to 1.51 Å and 1 Al at 1.76 Å", "against": "the line of C in the perfect crystal", "shift_eV": {"r²SCAN": -2.22, "HSE06": -2.28, "PBEsol": -2.13}, "agreement_between_methods": "The three methods agree on the sign. They span 0.15 eV, or 7% of their mean size.", "parts_in_r²SCAN_eV": {"initial_state": -2.36, "screening": 0.14}, "alignment_and_images_included_in_r²SCAN_eV": 0.07, "reference_sites_in_r²SCAN": [{"neighbours": "4 C at 1.54 Å"}]}], "structure_in_r²SCAN": {"shape": "One Al lies on a 4-fold site of C, with 1 N at 1.76 Å and 3 C at 1.76 Å. One N lies on a 4-fold site of C, with 3 C at 1.51 Å and 1 Al at 1.76 Å. Those two atoms are 1.76 Å apart.", "largest_force_eV_per_Å": 0.01, "triplet_above_the_closed_shell_at_this_structure_and_k_point_eV": 4.47, "nearest_and_most_shifted_atoms": {"columns": "atom, x, y and z (Å from the defect's middle), and initial-state shift (eV; Al 2p, C 1s and N 1s) from its own site in the perfect crystal, or for one of the defect's own atoms from its reference", "rows": ["Al1 -0.508 0.509 -0.509 +1.70", "N2 0.509 -0.509 0.509 -2.81", "C3 1.309 0.490 1.310 +1.41", "C4 -0.490 -1.309 1.310 +1.41", "C5 1.310 -1.310 -0.490 +1.41", "C6 -1.522 -0.521 -1.521 -2.35", "C7 0.521 1.522 -1.521 -2.36", "C8 -1.522 1.522 0.521 -2.34", "C9 2.187 -0.386 2.187 +0.25", "C10 0.386 -2.187 2.187 +0.25", "C11 2.187 -2.187 0.386 +0.25", "C12 2.168 1.396 0.374 +0.32", "C13 0.373 1.396 2.168 +0.32", "C14 -1.396 -2.168 0.374 +0.32", "C15 -1.396 -0.373 2.168 +0.32", "C16 2.168 -0.373 -1.396 +0.32", "C17 0.373 -2.168 -1.396 +0.32"]}, "references": {"Al_C(-1)": "One Al lies on a 4-fold site of C, with 4 C at 1.77 Å.", "N_C(+1)": "One N lies on a 4-fold site of C, with 4 C at 1.56 Å."}, "primitive_cell_Å": ["0.0000 1.7799 -1.7799", "-1.7799 -1.7799 0.0000", "0.0000 1.7799 1.7799"], "supercell_matrix": [[-3, 0, 3], [-3, 0, -3], [-3, -6, -3]], "nearest_image_Å": 10.7}, "run_times": ["r²SCAN relaxation in VASP, with core levels and a triplet's single point, 3 runs (216 atoms): 266 to 411 s each on 16 vCPUs (AMD EPYC, Intel Xeon).", "r²SCAN relaxation of the perfect cell in VASP, with core levels and Bader charges (216 atoms): 156 s on 16 vCPUs (AMD EPYC).", "r²SCAN single point in VASP, and its Bader charges in critic2 (216 atoms): 141 s on 16 vCPUs (AMD EPYC).", "r²SCAN single points without a core hole and with each, in VASP, from a semilocal warm-up, 4 runs (216 atoms): 201 to 691 s each on 16 vCPUs (AMD EPYC, Intel Xeon).", "HSE06 single point without a core hole, in VASP, from a semilocal warm-up, 4 runs (216 atoms): 310 to 394 s each on 16 vCPUs (AMD EPYC, Intel Xeon).", "HSE06 single point with a core hole, in VASP, from a semilocal warm-up, 6 runs (216 atoms): 319 to 424 s each on 16 vCPUs (AMD EPYC, Intel Xeon).", "PBEsol single points without a core hole and with each, in VASP, from a semilocal warm-up, 4 runs (216 atoms): 115 to 228 s each on 16 vCPUs (AMD EPYC).", "PBEsol single point without a core hole, in VASP, from a semilocal warm-up (216 atoms): 80 s on 16 vCPUs (AMD EPYC)."]}